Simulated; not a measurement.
{"formula": "Ga2AlVO6", "space_group": "C2/c", "property": "surface energy and band edges", "of": {"face": "(1 0 0)", "termination": "Ga, with O at 0.55 Å beneath it as cut"}, "method": {"name": "r²SCAN+U (U = 1 eV on V) on a slab, with HSE06 for the band edges that are marked so", "program": "dft", "known_error": "Magnets with a gap are untested, and on ten faces of other crystals ionisation energies were on average 0.8 eV too low in r²SCAN and 0.4 eV off in HSE06, and up to 1.7 and 1.1 too low. No slab in those tests had a U."}, "notes": ["The slab was started in the crystal's magnetic order, and no other was tried at the face.", "The band edges are the crystal's own, and leave out the face's states in the gap.", "The moments are sizes, for each element's outermost atoms, however deep those lie. Each is within a sphere whose radius is about 0.4 of its atom's shortest bond, so a change in that bond at the face changes the value by that alone.", "The cut breaks 9.1 Ga–O (1.86 Å) bonds per nm², for the two new faces together.", "The slab is bare and stoichiometric. A learned potential (PET-OMat) chose its cut and starting positions, from which r²SCAN+U relaxed it, with its middle held. A reconstruction may have been missed.", "The remaining notes are on the crystal's structure and ground state.", "In our tests on oxides, the gap in r²SCAN with a U missed measured ones by 0.5 eV on average, and was about as often too wide as too narrow.", "r²SCAN+U can choose the wrong magnetic order, or give one to a crystal that really has none."], "caution": "Some of these results are doubtful; see the notes after them.", "structure": {"cell": {"a": 9.393, "b": 8.611, "c": 5.131, "beta": 97.61}, "sites": [["Ga", "8f", 0.1886, 0.0963, 0.2981], ["Al", "4e", 0, 0.7685, 0.25], ["V", "4e", 0, 0.4091, 0.25], ["O", "8f", 0.1057, 0.2517, 0.089], ["O", "8f", 0.1121, 0.4044, 0.6277], ["O", "8f", 0.129, 0.0879, 0.6292]], "relaxed_in": "r²SCAN+U (U = 1 eV on V)", "starting_structure": "a calculated one from the Alexandria database", "slab": {"atoms": 100, "thickness_A": 23.3, "surface_cell": {"a": 5.13, "b": 8.61, "gamma": 90.0}}}, "values": {"surface_energy_J_per_m2": 1.39, "ionisation_energy_eV": 6.33, "electron_affinity_eV": 4.51, "ionisation_energy_hse06_eV": 7.22, "electron_affinity_hse06_eV": 3.87, "gap_at_face_eV": 0.84, "filled_surface_states_above_valence_top_eV": 0.98, "tensile_surface_stress_averaged_over_directions_N_per_m": -2.6, "outer_atoms_move_out_from_slab_middle_A": {"Ga": -0.64}, "moment_within_spheres_of_topmost_atoms_μB": {"V": 1.45}, "their_moment_within_spheres_in_the_crystal_μB": {"V": 1.49}}, "ground_state": {"method": "r²SCAN+U", "program": "dft", "energy_above_hull_meV_per_atom": 0, "magnetic_order": "antiferromagnetic"}, "notes_on_the_results": {"notes": ["In HSE06 the crystal and the slab may have their open shells in different states, so its band edges are less sure.", "In the slab's middle, the orbitals that have a U started from the crystal's own filling. Near its faces they went on from a thinner slab's, which had started from that too. The free atoms were slightly shaken. Some or all of the outer V ions ended in another filling than the crystal's. The outer ions' other fillings weren't searched, and one may lie lower."]}, "run_times": {"this_property": ["The learned potential PET-OMat, first guess at the structure, which DFT may not use (20 atoms): 7 s on 4 vCPUs (Intel Xeon).", "The learned potential PET-OMat, screening and relaxations of candidate slabs, 4 runs: from 81 s (at most 96 atoms, 1 face) to 8.9 min (at most 200 atoms, 4 faces) on 16 vCPUs (AMD EPYC), summing to 20 min.", "r²SCAN+U relaxation in a fixed cell, 10 runs (spin-polarised): from 26 s (20 atoms, 4×4×4 k-mesh, 5 steps) to 7.1 min (100 atoms, 15 k-points, cell with vacuum, 6 steps) on 16 vCPUs, summing to 17 min.", "r²SCAN+U single point (20 atoms, 4×4×4 k-mesh, spin-polarised): 39 s on 4 vCPUs (Intel Xeon).", "r²SCAN+U single point, 12 runs (spin-polarised): from 9 s (20 atoms, 72 k-points) to 2.5 min (100 atoms, 24 k-points, cell with vacuum) on 16 vCPUs (AMD EPYC), summing to 10 min.", "r²SCAN+U single point with band energies, 3 runs (spin-polarised, cell with vacuum): from 2.0 min (60 atoms, 16 k-points, bands at 29 k-points) to 6.7 min (100 atoms, 24 k-points, bands at 29 k-points) on 16 vCPUs (AMD EPYC), summing to 12 min.", "r²SCAN+U single point with band energies (20 atoms, 32 k-points, bands at 1 k-point, spin-polarised): 16 s on 4 vCPUs (Intel Xeon).", "HSE06 single point (20 atoms, 32 k-points, spin-polarised): 48 s on 16 vCPUs (AMD EPYC).", "HSE06 single point, 3 runs (spin-polarised, cell with vacuum): from 29 min (40 atoms, 6 k-points) to 80 min (60 atoms, 8 k-points) on 16 vCPUs (AMD EPYC), summing to 2.4 h.", "Together these used 55 vCPU-hours.", "These runs were for 3 cuts of its faces together."]}}